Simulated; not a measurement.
{"formula": "Pt2AuGa2", "space_group": "P4/mbm", "property": "optical response and colour of a metal", "method": {"name": "r²SCAN", "program": "dft", "known_error": "In our tests on 21 metals, its reflectance near 633 nm missed the measured one by 4 percentage points in the median, but by 19 to 28 in copper, TiN and AuAl₂, and in an earlier test by 38 in VN."}, "notes": ["The spectrum is that of independent particles, without local fields or spin–orbit coupling. The free electrons' damping isn't calculated, but taken as 0.1 eV. The transitions between bands are smeared by 0.1 eV, and their lifetimes, which would smooth peaks and dips, are left out.", "A reflectance is a flat surface's at normal incidence, and the colour is that of its mirror reflection in daylight. They and ε are means over polarisations. The film is free-standing and has that mean ε, and the sunlight is AM1.5G. The sphere is far smaller than the wavelength, and a value for a range is a mean over photon energy.", "r²SCAN puts the filled d bands of Au too high, so any transitions from them begin too low, in a true metal by some tenths of an eV.", "The lowest plasmon is taken as the first energy at which ε₁ rises through zero with an ε₂ under 2, or under 5 if that zero is sharp. The strongest peak of energy loss can lie far higher. Over 8 eV ε₁ often grazes zero, so the plasmon can be many eV wide, and another zero could have counted. Its energy hasn't been tested against measurement."], "structure": {"cell": {"a": 7.445, "c": 2.835}, "sites": [["Pt", "4g", 0.1437, 0.6437, 0], ["Au", "2a", 0, 0, 0], ["Ga", "4h", 0.3454, 0.8454, 0.5]], "relaxed_in": "r²SCAN", "starting_structure": "a calculated one from the Alexandria database"}, "values": {"unscreened_plasma_energy_of_free_electrons_eV": 5.55, "least_unscreened_plasma_energy_over_polarisations_eV": 4.84, "polarisation_of_plasmon_and_onset": "across c", "lowest_plasmon_eV": 13.78, "interband_onset_eV": null, "reflectance_percent": {"450 nm": 56, "550 nm": 54, "633 nm": 57, "650 nm": 57}, "permittivity_at_633_nm": {"ε1": -1.6, "ε2": 21}, "interband_ε2": {"0.5 eV": 34, "0.75 eV": 22, "1 eV": 23, "1.25 eV": 27, "1.5 eV": 24, "2 eV": 21, "3 eV": 13, "5 eV": 8.0}, "plasmonic_quality_−ε1/ε2_at_633_nm": 0.08, "colour_CIELAB": {"L*": 79, "a*": 2, "b*": 0, "C*": 2}, "sunlight_absorbed_by_an_opaque_piece_percent": 41, "daylight_through_a_10_nm_film_percent": 24, "width_of_hyperbolic_range_eV": 0.0, "absorption_of_a_small_sphere_in_water_um2_per_um3": {"400 to 700 nm": 14, "700 to 1350 nm": 5.3}, "mean_interband_ε2_from_800_to_2500_nm": 25}, "ground_state": {"method": "r²SCAN", "program": "dft", "energy_above_hull_meV_per_atom": 69, "magnetic_order": "none"}, "notes_on_the_results": {"notes": ["The free electrons' plasma energy is 5.55 eV (5.9 across c and 4.8 along c). The plasmon is given for light polarised across c, where the crystal conducts best. That polarisation's ε₁ first rises through zero at 4.52 eV, but with an ε₂ of 6.7 that is too damped to count as a plasmon. The lowest zero that is sharp, or has little loss, is the plasmon at 13.78 eV.", "Up to 8 eV, the mean ε₂ of the transitions between bands has a local peak of 27 at 1.3 eV. For light polarised across c, the ε₂ of the transitions between bands is already over 1 at 0.3 eV, the lowest energy that is looked at, so no onset is given. A clear window, in which it stays under 1 just above the plasmon, is looked for only where the plasmon lies under 5 eV.", "At 633 nm, by axis, ε is −6.7 + 24i across c and 8.5 + 16i along c. Depending on the polarisation, it reflects 62% across c and 45% along c, a contrast of 17 points.", "The absorption of a small sphere of it in water has no strong, clear peak between 0.5 and 5 eV, but rises to 54 μm² per μm³ by 5 eV. The sphere's plasmon needs ε₁ near −3.5 and a small ε₂.", "From 1.06 eV to 4.00 eV, ε₁ is negative for one polarisation and positive for another, and that is the widest of several such stretches. But to count as hyperbolic it has to be larger in size than ε₂ in both, and no such range is 0.05 eV wide. Within that stretch it comes nearest at 2.79 eV, where ε is −7.3 + 14i across c and 9.0 + 17i along c."]}, "run_times": {"this_property": ["r²SCAN single point with independent-particle optics (10 atoms, 352 k-points, 176-point k-mesh for the optics, 151 bands, k·p interpolation between the k-points): 66 s on 4 vCPUs (Intel Xeon)."]}}